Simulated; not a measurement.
{"formula": "SrZrO3", "space_group": "Pnma", "property": "relaxed structure and ground state", "method": {"name": "PBE0", "program": "dft", "in_general": "The crystal is relaxed with density functional theory in a plane-wave PAW code, using PBE0, a hybrid functional with a quarter of exact exchange, with spin. DFT starts from a learned potential's guess (PET-MAD or PET-OMat) where that lies near the starting structure, and from the starting structure too where the guess goes far. A few collinear magnetic orders are tried wherever a moment survives, and the relaxation keeps the starting symmetry unless such an order lowers it. All this is at 0 K, for perfectly ordered crystals, without zero-point energy, spin–orbit coupling, a Hubbard U or long-range dispersion forces. Here r²SCAN relaxes each crystal first and searches its magnetic orders. PBE0 then relaxes it again on a coarser k-mesh, and its energy is corrected to the usual mesh by the change that r²SCAN shows between the two. In HSE06, where we tested it, that leaves an error of about 2 meV per atom in an insulator, and up to 20 in a metal. Where both functionals give a crystal no moments and a gap of over 0.15 eV, and r²SCAN shows that the coarser mesh displaces its structure, that is corrected in the same way."}, "structure": {"cell": {"a": 5.827, "b": 8.193, "c": 5.779}, "sites": [["Sr", "4c", 0.0298, 0.25, 0.4936], ["Zr", "4a", 0, 0, 0], ["O", "4c", 0.4815, 0.25, 0.573], ["O", "8d", 0.2149, 0.5384, 0.7147]], "relaxed_in": "PBE0", "starting_structure": "a measured one from the Crystallography Open Database", "before_relaxation": {"space_group": "Pnma", "cell": {"a": 5.811, "b": 8.196, "c": 5.791}, "sites": [["Sr", "4c", 0.0242, 0.25, 0.496], ["Zr", "4a", 0, 0, 0], ["O", "4c", 0.488, 0.25, 0.589], ["O", "8d", 0.208, 0.525, 0.7197]]}}, "values": {"volume_Å3_per_atom": 13.79, "density_g_per_cm3": 5.46, "formation_energy_eV_per_atom": -3.442, "band_gap_eV": 6.09, "least_direct_gap_eV": 6.13, "magnetic_order": "none"}, "measured": ["Measured at an unlisted temperature: a = 5.811 Å, b = 8.196 Å and c = 5.791 Å (Cavalcante et al., Solid State Sciences 9, 1020, 2007; COD 1528398). The relaxed volume is the same. In the measured cell, the relaxed fractional coordinates put every atom within 0.12 Å of its measured place."], "notes_on_the_results": {"notes": ["Relaxed SrZrO₃: space group Pnma, 20 atoms in the primitive cell, 13.79 Å³ per atom, 5.46 g/cm³", "Neighbours: Sr has 10 O at 2.52 to 3.29 Å [2 more O at 3.43 Å]. Zr has 6 O (4 at 2.09 and 2 at 2.10 Å) [ZrO₆ octahedron]. O1 has 2 Zr at 2.09 Å (156° apart) and 4 Sr (2 at 2.52 to 2.67 and 2 at 3.23 to 3.29 Å). O2 has 2 Zr at 2.09 and 2.10 Å (157° apart) and 3 Sr (1 at 2.55, 1 at 2.80 and 1 at 2.89 Å). The shortest Sr–Zr distance is 3.42 Å.", "Formation energy: −3.442 eV per atom, from fcc Sr (space group Fm-3m), hcp Zr (space group P6_3/mmc) and O₂ molecules.", "Magnetism: no moments.", "r²SCAN had relaxed the crystal to 13.89 Å³ per atom.", "Band gap (PBE0): 6.09 eV, indirect, from the zone-boundary point k = (0.5, 0, 0.5) to Γ. The least direct gap is 6.13 eV, at Γ. On this structure r²SCAN's gap is 4.30 eV, from a point near k = (0, 0.08, 0.12) to Γ, and its least direct gap is 4.32 eV. Here k is in the reciprocal axes of the conventional cell."]}, "run_times": {"this_calculation": ["r²SCAN single point, 4 runs (20 atoms): from 9 s (18 k-points) to 23 s (150 k-points) on 4 vCPUs, summing to 64 s.", "r²SCAN relaxation (20 atoms, 36 k-points, 4 steps): 3 s on one H100 GPU.", "PBE0 relaxation (20 atoms, 18 k-points, 4 steps): 24 s on 16 vCPUs (AMD EPYC).", "r²SCAN single point with band energies (20 atoms, 36 k-points, bands at 73 k-points): 10 s on 16 vCPUs (AMD EPYC).", "r²SCAN single point with band energies, 2 runs (20 atoms, 36 k-points): 8 s (bands at 7 k-points) and 12 s (bands at 32 k-points) on 4 vCPUs (AMD EPYC).", "PBE0 single point with band energies (20 atoms, 24 k-points, bands at 4 k-points): 26 s on 16 vCPUs (AMD EPYC).", "Together these used 22 vCPU-minutes and 3 s of an H100."]}}